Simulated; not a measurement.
{"formula": "Pu2PoO6", "space_group": "P-3m1", "property": "effective masses", "method": {"name": "r²SCAN without spin–orbit coupling or phonons, as the bare bands' conductivity masses, averaged over each edge's carriers at 300 K", "program": "The DFT code and BoltzTraP2 26.3.1"}, "notes": ["A carrier's mass is the harmonic mean over directions.", "The distance to the next band is the least at one k-point, among the states within 0.1 eV of the edge.", "The masses are averaged over magnetic domains.", "The moments are held in their order, which a real crystal may have lost at 300 K. Another order, even of nearly the same energy, can halve or double a heavy mass.", "In reality an actinide's 5f bands are much changed by spin–orbit coupling and by correlation, which are left out, so the figures for any edge that is made of them are only a rough guide.", "The remaining notes are on the crystal's structure and ground state.", "Nearly all the compounds of Po from which the hull is built are copies of like elements' compounds, so a missing competing phase is likelier than usual.", "A partly filled 5f shell has several states in r²SCAN, and a calculation can end in one that is up to 0.1 eV per atom above the lowest, with another gap and another ranking of the magnetic orders.", "r²SCAN puts the filled 5f levels of plutonium too high and the empty ones too low, so the real gap may be much wider than r²SCAN's, as it was by 1.5 to 2 eV in our tests of three dioxides.", "With spin–orbit coupling a gap in r²SCAN is usually too narrow, so it needn't be nearer the real one than the gap without.", "r²SCAN can choose the wrong magnetic order, or give one to a crystal that really has none."], "caution": "Some of these results are doubtful; see the notes after them.", "structure": {"cell": {"a": 3.833, "c": 9.371}, "sites": [["Pu", "2d", "1/3", "2/3", 0.3343], ["Po", "1a", 0, 0, 0], ["O", "2c", 0, 0, 0.2508], ["O", "2d", "1/3", "2/3", 0.0843], ["O", "2d", "1/3", "2/3", 0.5819]], "relaxed_in": "r²SCAN", "starting_structure": "a guess, made by putting other elements into another crystal's structure, with its cell estimated from like compounds, by learned potentials and a fit to DFT's volumes"}, "values": {"electron_mass_mₑ": 14, "electron_masses_by_direction_mₑ": {"in the ab plane": 11, "along c": 46}, "electron_density_of_states_mass_mₑ": 26, "effective_density_of_conduction_states_at_300_K_per_cm3": 3.2e+21, "distance_to_the_next_conduction_band_of_its_spin_eV": 0.0, "hole_mass_mₑ": 7.8, "hole_masses_by_direction_mₑ": {"in the ab plane": 5.5, "along c": 47}, "hole_density_of_states_mass_mₑ": 6.8, "effective_density_of_valence_states_at_300_K_per_cm3": 4.5e+20, "distance_to_the_next_valence_band_of_its_spin_eV": 0.05}, "ground_state": {"method": "r²SCAN", "program": "dft", "energy_above_hull_meV_per_atom": 23, "magnetic_order": "antiferromagnetic"}, "notes_on_the_results": {"notes": ["The gap of these bands, 1.30 eV, is well under HSE06's, 2.88, so their edges may be other states than the real ones, or have other shapes.", "The magnetic cell is twice as large as the crystal's primitive cell. That folds the bands, so the next band can be the same one, brought from another wavevector.", "The remaining notes are on the crystal's structure and ground state.", "The ground state's moments on plutonium are the spins alone, without the orbital moments that spin–orbit coupling brings. The real moments on plutonium, and their order, may be quite different, or they may vanish.", "In its magnetic order, a distortion strains the crystal by up to 0.5% and shifts atoms by up to 0.03 Å, which is averaged out in the structure that is given."], "on_the_method": {"known_error": "We have no test on magnets or on bands as narrow as its electrons' and holes', whose masses depend strongly on the functional, and whose real carriers often hop as small polarons."}}, "run_times": {"this_property": ["r²SCAN single point with band energies, 5 runs (18 atoms, 288 k-points, spin-polarised): from 81 s (bands at 1 k-point) to 2.7 min (bands at 320 k-points) on 16 vCPUs (Intel Xeon), summing to 11 min.", "BoltzTraP2, band interpolation and Boltzmann transport (18 atoms, 20 bands, 328 irreducible k-points): 9 s on 4 vCPUs (AMD EPYC).", "Together these used 2.8 vCPU-hours."]}}